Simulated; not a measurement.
{"formula": "Y3Cu4Ga4", "space_group": "Immm", "property": "orbital make-up of the electronic states", "method": {"name": "r²SCAN, with Löwdin's projections of the states", "program": "our DFT code", "known_error": "In our tests on 61 crystals, our DFT code and VASP agreed within 0.05 eV on a centre and 1 point on a share nine times in ten, but another choice of orbitals often changes a share by 10 to 60% of itself, and typically moves a centre by 0.1 eV, or by 0.3 for an early metal's d and 0.7 for a metal's p."}, "notes": ["Our DFT code projects the states on free atoms' orbitals, made orthogonal by Löwdin's method, and our own script averages over energy, so counts and shares are approximate.", "A shell's centre is the mean energy of the middle 80% of its filled states, over all its element's atoms, and its marks are the means around their 10% and 90% points. Its count includes its share of the bonds, so a formally empty shell has one too.", "Energies are from the Fermi level, and states are counted down to −12 eV, or −17 for Y 4d, Ga 4s and Ga 4p. A shell may have gaps between its marks, so its centre is a mean and needn't be a level. Weight in a distant band can pull a mark far out, and the centre too.", "Densities of states are of both spins, and are converged to about 5%, except beside narrow peaks and in dips. Those at the Fermi level are averaged over about 0.1 eV, so beside a steep edge they take in its tail.", "The rest of the states lies in shells that aren't named, such as most elements' outer s, or in no orbital, as between the atoms. Most metals' empty p shells aren't projected on, so their neighbours' counts and shares take in part of that weight.", "The d shell of Y is wide enough to take in part of the neighbours' states, so its weight in the filled states and at the Fermi level can be too high."], "structure": {"cell": {"a": 4.236, "b": 6.718, "c": 13.851}, "sites": [["Y", "2a", 0, 0, 0], ["Y", "4j", 0.5, 0, 0.37], ["Cu", "8l", 0, 0.3156, 0.3305], ["Ga", "4h", 0, 0.1865, 0.5], ["Ga", "4i", 0, 0, 0.2187]], "relaxed_in": "r²SCAN", "starting_structure": "a calculated one from the Alexandria database"}, "values": {"filled_shells": {"Y 4d": {"electrons_per_atom": 2.1, "centre_eV": -2.14, "lower_mark_eV": -6.4, "upper_mark_eV": -0.2}, "Cu 3d": {"electrons_per_atom": 9.7, "centre_eV": -3.06, "lower_mark_eV": -3.8, "upper_mark_eV": -2.2}, "Ga 4s": {"electrons_per_atom": 1.2, "centre_eV": -6.42, "lower_mark_eV": -8.2, "upper_mark_eV": -2.2}, "Ga 4p": {"electrons_per_atom": 2.6, "centre_eV": -2.16, "lower_mark_eV": -5.3, "upper_mark_eV": -0.3}}, "states_at_the_fermi_level_per_eV_per_atom": 0.73, "mean_states_per_eV_per_atom_in_ranges_from_the_fermi_level": {"−1.5 to 0 eV": 0.61, "−0.3 to 0 eV": 0.78, "0 to 0.3 eV": 0.56, "0 to 1.5 eV": 0.34}, "shares_at_the_fermi_level_percent": {"Ga 4p": 42, "Y 4d": 39, "Cu 3d": 11, "Ga 4s": 2, "the rest": 6}, "states_at_the_fermi_level_per_eV_per_atom_of_its_element": {"Y 4d": 1.04, "Cu 3d": 0.21, "Ga 4s": 0.03, "Ga 4p": 0.85}}, "ground_state": {"method": "r²SCAN", "program": "our DFT code", "energy_above_hull_meV_per_atom": 42, "magnetic_order": "none"}, "notes_on_the_results": {"notes": ["Within 1.5 eV of the Fermi level the density of states, per eV and atom and averaged over about 0.1 eV, is highest (0.87) at −0.40 eV. It stays above half of that from −1.68 to +0.42 eV, which reaches beyond those 1.5 eV. Within 1.5 eV of the Fermi level it is lowest (0.14) at +1.10 eV."]}, "run_times": {"this_property": ["Our DFT code, r²SCAN single point with density of states (11 atoms, 9×9×9 k-mesh, 16×16×16 k-mesh for the density of states): 57 s on 16 vCPUs (AMD EPYC)."]}}